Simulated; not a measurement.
{"formula": "Er3Al5O12", "space_group": "Ia-3d", "property": "relaxed structure and ground state", "method": {"name": "LAK", "program": "VASP 6.6.1", "in_general": "The crystal is relaxed with density functional theory in VASP, a plane-wave PAW code, using LAK, a meta-GGA functional, with spin. DFT starts from a learned potential's guess (PET-MAD or PET-OMat) where that lies near the starting structure, and from the starting structure too where the guess goes far. A few collinear magnetic orders are tried wherever a moment survives, and the relaxation keeps the starting symmetry unless such an order lowers it. All this is at 0 K, for perfectly ordered crystals, without zero-point energy, spin–orbit coupling, a Hubbard U or long-range dispersion forces. VASP gives the energies, forces and stresses, and our own optimiser moves the atoms and the cell, with the stress corrected for the finite cutoff.", "caveats": ["Holding 4f in the core can leave false steps in formation energy against La and Lu, which keep it in the valence. We haven't measured them in LAK. A frozen 4f shell overstates the lanthanides' contraction. In our r²SCAN tests against measured cells, insulators' volumes were typically 2% too large with Pr or Nd and 1 to 2% too small with Dy to Tm, against 0.5% too large with Y, La or Lu.", "Our PAW files hold the 4f electrons of Er in the core, as those of a trivalent ion, so its 4f moments and levels are left out unless a method treats that shell by name."]}, "notes": ["Er is calculated as trivalent, with its 4f electrons held in the core, so their moment and levels are left out.", "Holding 4f in the core can leave false steps in formation energy against La and Lu, which keep it in the valence. We haven't measured them in LAK. A frozen 4f shell overstates the lanthanides' contraction. In our r²SCAN tests against measured cells, insulators' volumes were typically 2% too large with Pr or Nd and 1 to 2% too small with Dy to Tm, against 0.5% too large with Y, La or Lu."], "structure": {"cell": {"a": 12.005}, "sites": [["Er", "24c", 0.125, 0, 0.25], ["Al", "16a", 0, 0, 0], ["Al", "24d", 0.375, 0, 0.25], ["O", "96h", 0.0302, 0.0506, 0.6493]], "relaxed_in": "LAK", "starting_structure": "a measured one from the Crystallography Open Database", "before_relaxation": {"space_group": "Ia-3d", "cell": {"a": 11.983}, "sites": [["Er", "24c", 0.125, 0, 0.25], ["Al", "16a", 0, 0, 0], ["Al", "24d", 0.375, 0, 0.25], ["O", "96h", 0.0303, 0.051, 0.649]]}}, "values": {"volume_Å3_per_atom": 10.81, "density_g_per_cm3": 6.36, "formation_energy_eV_per_atom": -3.575, "band_gap_eV": 5.46, "least_direct_gap_eV": 5.46, "magnetic_order_without_4f_moments": "none"}, "measured": ["Measured at 295 K: a = 11.983 Å (Dobrzycki et al., Inorganic Chemistry, 2004; COD 4312132). The relaxed volume is 0.6% larger. In the measured cell, the relaxed fractional coordinates put every atom within 0.01 Å of its measured place."], "notes_on_the_results": {"notes": ["Relaxed Er₃Al₅O₁₂: space group Ia-3d, 80 atoms in the primitive cell, 10.81 Å³ per atom, 6.36 g/cm³", "Neighbours: Er has 8 O (4 at 2.30 and 4 at 2.44 Å). Al1 has 6 O at 1.93 Å [AlO₆ octahedron, angles 87 to 93°]. Al2 has 4 O at 1.77 Å [AlO₄ tetrahedron, angles 100 to 114°]. O has 2 Al at 1.77 and 1.93 Å (130° apart) and 2 Er at 2.30 and 2.44 Å. The shortest Er–Al distance is 3.00 Å, Al–Al 3.36 Å and Er–Er 3.68 Å.", "Formation energy: −3.575 eV per atom, from hcp Er (space group P6_3/mmc, with weak ferromagnetic 5d moments in LAK), fcc Al (space group Fm-3m) and O₂ molecules.", "Magnetism: no moments survive from a start with parallel spins. Er's 4f moment is left out, since its 4f electrons are held in the core.", "Band gap (LAK): 5.46 eV, direct, at Γ."]}, "run_times": {"this_calculation": ["The learned potential PET-OMat, first guess at the structure, which DFT may not use (80 atoms): 11 s on 4 vCPUs (Intel Xeon).", "VASP, LAK single point (80 atoms, 2×2×2 k-mesh, spin-polarised, light settings): 54 min on 4 vCPUs (Intel Xeon).", "VASP, LAK single point (80 atoms, 3×3×3 k-mesh): 11 min on 16 vCPUs (Intel Xeon).", "The learned potential PET-OMat, finite-difference Hessian to precondition DFT's relaxation (80 atoms): 11 s on 4 vCPUs (AMD EPYC).", "VASP, LAK relaxation (80 atoms, 2×2×2 k-mesh, 3 steps): 38 min on 16 vCPUs (AMD EPYC).", "VASP, LAK single point with band energies (80 atoms, 3×3×3 k-mesh, bands at 10 k-points): 27 min on 16 vCPUs (AMD EPYC).", "Together these used 24 vCPU-hours."]}}